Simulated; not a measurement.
{"formula": "ZnZrF6", "space_group": "Fm-3m", "property": "dielectric response", "method": {"name": "r²SCAN perturbation theory, at 0 K", "program": "dft"}, "notes": ["The indices and the reflectance, at normal incidence, hold well below the gap and above the vibrations, and the polarisability is by Clausius and Mossotti's relation.", "Tensors have x along a and y in the plane of a and b, and a Born tensor is that of the atom at its site's listed position, with a row for each direction of the field.", "The listed frequencies are harmonic, at Γ and transverse, with each degenerate set given once, and a negative one is imaginary. Stability away from Γ wasn't calculated.", "The remaining notes are on the crystal's structure and ground state.", "The gap of a halide in r²SCAN is typically 25 to 35% too narrow, by our tests."], "caution": "Some of these results are doubtful; see the notes after them.", "structure": {"cell": {"a": 8.054}, "sites": [["Zn", "4a", 0, 0, 0], ["Zr", "4b", 0.5, 0.5, 0.5], ["F", "24e", 0.2502, 0, 0]], "relaxed_in": "r²SCAN", "starting_structure": "a calculated one from the Materials Project"}, "values": {"static_permittivity": null, "electronic_permittivity": 2.11, "ionic_permittivity": null, "refractive_index": 1.45, "principal_refractive_indices": [1.452, 1.452, 1.452], "birefringence": 0.0, "reflectance_below_the_gap": 0.034, "electronic_polarisability_Å3_per_formula_unit": 8.41, "static_permittivity_tensor": null, "electronic_permittivity_tensor": [[2.11, 0, 0], [0, 2.11, 0], [0, 0, 2.11]], "born_charges_e": [{"site": "Zn", "mean": 2.61}, {"site": "Zr", "mean": 4.68}, {"site": "F", "mean": -1.21, "tensor": [[-2.37, 0, 0], [0, -0.64, 0], [0, 0, -0.64]]}], "infrared_active_frequencies_cm-1": [169, 266, 512], "permittivity_that_each_adds": null, "other_optical_frequencies_cm-1": [-31, 127, 240, 468, 663], "highest_polar_longitudinal_frequency_cm-1": 645}, "ground_state": {"method": "r²SCAN", "program": "dft", "energy_above_hull_meV_per_atom": 19, "magnetic_order": "none"}, "notes_on_the_results": {"notes": ["The static permittivity is too unsure to count as a result. A vibration at Γ is imaginary, at 31i cm⁻¹, so in r²SCAN the crystal would distort, unless zero-point motion or heat holds it. The ions' response holds only at a minimum. Moving the atoms along the vibration at 31i cm⁻¹ would lower the space group to I4/m, R-3 or C2/m, or further, depending on how its components are combined. As calculated, the static permittivity would be 6.70.", "The lowest optical vibration's kinetic energy is 100% F, and the highest one's 100% F.", "The structure's symmetry forbids piezoelectricity."], "on_the_method": {"known_error": "In our tests against measurements, in r²SCAN, electronic permittivities under 5, in transition metals' compounds, were typically 10% off (4 crystals)."}}, "run_times": {"this_property": ["r²SCAN DFPT Γ-point phonons, permittivity and Born charges with their ground state (8 atoms, 4×4×4 k-mesh, further k-points of its own for the field's response): 27 s on 4 vCPUs (AMD EPYC)."]}}